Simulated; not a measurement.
{"formula": "Ge2As2Se5", "space_group": "P-3m1", "property": "shifts of the vibrations at Γ with pressure", "method": {"name": "harmonic modes at Γ, from force constants by displacements in r²SCAN+rVV10, in cells with 2% less and more volume, with the shape and atoms relaxed", "program": "The DFT code, with our own scripts for the modes and their slopes", "known_error": "In our tests on 14 insulators without moments, half of 62 measured slopes, all under 10 cm⁻¹ per GPa, were met within 0.4, and nine in ten within 1.1."}, "notes": ["A Grüneisen parameter is −d ln ν/d ln V, and a slope is that times the frequency over the bulk modulus, both at zero pressure and 0 K.", "A line whose frequency is imaginary or zero is given no shift.", "Under 50 cm⁻¹ neither a Grüneisen parameter nor a slope counts as a value, since a small error in the forces can change them much.", "In our tests, two codes' Grüneisen parameters differed by up to 0.15 for lines above 170 cm⁻¹, and mostly by up to 0.4 for those from 90 to 150, and none under 90 was compared. For a line near 90 cm⁻¹ that pressure softens fast, they were −5.9 and −4.4.", "Polar modes are taken at their transverse frequencies.", "A negative frequency is an imaginary one."], "caution": "Some of these results are doubtful; see the notes after them.", "structure": {"cell": {"a": 3.849, "c": 15.819}, "sites": [["Ge", "2d", "1/3", "2/3", 0.1059], ["As", "2c", 0, 0, 0.3195], ["Se", "1a", 0, 0, 0], ["Se", "2d", "1/3", "2/3", 0.408], ["Se", "2d", "1/3", "2/3", 0.7919]], "relaxed_in": "r²SCAN+rVV10", "starting_structure": "a calculated one from the Alexandria database"}, "values": {"highest_mode_slope_cm-1_per_GPa": null, "highest_mode_gruneisen_parameter": null, "least_gruneisen_parameter_of_modes_from_50_cm-1": null, "modes": [{"frequency_cm-1": -78, "symmetry": "Eu", "allowed_in": "infrared", "gruneisen_parameter": null, "slope_cm-1_per_GPa": null, "kinetic_energy_and_motion": "Se 43%, As 36%, Ge 21%; stretches As–Se and Ge–Se"}, {"frequency_cm-1": 23, "symmetry": "Eg", "allowed_in": "Raman", "gruneisen_parameter": null, "slope_cm-1_per_GPa": null, "kinetic_energy_and_motion": "As 67%, Se 22%"}, {"frequency_cm-1": 59, "symmetry": "A1g", "allowed_in": "Raman", "gruneisen_parameter": null, "slope_cm-1_per_GPa": null, "kinetic_energy_and_motion": "Se 60%, As 34%"}, {"frequency_cm-1": 63, "symmetry": "Eu", "allowed_in": "infrared", "gruneisen_parameter": null, "slope_cm-1_per_GPa": null, "kinetic_energy_and_motion": "Ge 47%, As 28%, Se 26%"}, {"frequency_cm-1": 90, "symmetry": "Eg", "allowed_in": "Raman", "gruneisen_parameter": null, "slope_cm-1_per_GPa": null, "kinetic_energy_and_motion": "Ge 74%"}, {"frequency_cm-1": 95, "symmetry": "A2u", "allowed_in": "infrared", "gruneisen_parameter": null, "slope_cm-1_per_GPa": null, "kinetic_energy_and_motion": "Se 66%, As 19%, Ge 15%"}, {"frequency_cm-1": 96, "symmetry": "Eg", "allowed_in": "Raman", "gruneisen_parameter": null, "slope_cm-1_per_GPa": null, "kinetic_energy_and_motion": "Se 79%, As 17%; stretches As–Se"}, {"frequency_cm-1": 129, "symmetry": "Eu", "allowed_in": "infrared", "gruneisen_parameter": null, "slope_cm-1_per_GPa": null, "kinetic_energy_and_motion": "Se 77%; stretches Ge–Se"}, {"frequency_cm-1": 140, "symmetry": "A1g", "allowed_in": "Raman", "gruneisen_parameter": null, "slope_cm-1_per_GPa": null, "kinetic_energy_and_motion": "Se 73%, Ge 23%"}, {"frequency_cm-1": 142, "symmetry": "A2u", "allowed_in": "infrared", "gruneisen_parameter": null, "slope_cm-1_per_GPa": null, "kinetic_energy_and_motion": "Se 50%, Ge 45%; stretches Ge–Se"}, {"frequency_cm-1": 143, "symmetry": "Eu", "allowed_in": "infrared", "gruneisen_parameter": null, "slope_cm-1_per_GPa": null, "kinetic_energy_and_motion": "Se 97%"}, {"frequency_cm-1": 146, "symmetry": "Eg", "allowed_in": "Raman", "gruneisen_parameter": null, "slope_cm-1_per_GPa": null, "kinetic_energy_and_motion": "Se 85%"}, {"frequency_cm-1": 164, "symmetry": "A2u", "allowed_in": "infrared", "gruneisen_parameter": null, "slope_cm-1_per_GPa": null, "kinetic_energy_and_motion": "Se 89%; stretches Ge–Se"}, {"frequency_cm-1": 200, "symmetry": "A1g", "allowed_in": "Raman", "gruneisen_parameter": null, "slope_cm-1_per_GPa": null, "kinetic_energy_and_motion": "Ge 70%, Se 30%; stretches Ge–Se"}, {"frequency_cm-1": 230, "symmetry": "A2u", "allowed_in": "infrared", "gruneisen_parameter": null, "slope_cm-1_per_GPa": null, "kinetic_energy_and_motion": "As 55%, Se 38%; stretches As–Se"}, {"frequency_cm-1": 234, "symmetry": "A1g", "allowed_in": "Raman", "gruneisen_parameter": null, "slope_cm-1_per_GPa": null, "kinetic_energy_and_motion": "As 61%, Se 38%; stretches As–Se"}], "bulk_modulus_GPa": 41, "percent_change_of_axes_for_1_percent_of_volume": {"a": 0.17, "c": 0.66}}, "ground_state": {"method": "r²SCAN+rVV10", "program": "dft", "energy_above_hull_meV_per_atom": 98, "magnetic_order": "none"}, "notes_on_the_results": {"notes": ["An imaginary frequency means that in r²SCAN+rVV10 the crystal would distort along that vibration. Moving the atoms along the vibration at 78i cm⁻¹ would lower the space group to Cm or C2, or further, depending on how its components are combined.", "No shift counts as a value, since the structure is unstable as calculated.", "Its harmonic spectrum, by frozen waves, has a mode of 78i cm⁻¹ at Γ, so the crystal may distort at 0 K, and all of this is for the undistorted structure.", "The remaining notes are on the crystal's structure and ground state.", "At its size, the gap in r²SCAN+rVV10 is typically 20 to 40% too narrow, by our tests, and can be under half the real one."]}, "run_times": {"this_property": ["r²SCAN+rVV10 relaxation in a fixed cell, 5 runs (9 atoms, 225 k-points): from 9 s (3 steps) to 13 s (4 steps) on 16 vCPUs (AMD EPYC), summing to 58 s.", "r²SCAN+rVV10 finite-difference Γ-point phonons with their ground state, 3 runs (9 atoms, 225 k-points): 35 to 95 s each on 16 vCPUs, summing to 3.3 min.", "Together these used 68 vCPU-minutes."]}}